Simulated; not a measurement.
{"formula": "SrY2PtO5", "space_group": "P4/mbm", "property": "relaxed structure and formation energy", "method": {"name": "r²SCAN", "program": "dft", "known_error": "On oxides and halides in our tests, it missed measured formation enthalpies by 0.07 eV per atom and volumes by 1% on average. Its competing phases and elements may have used any of our builds. Put on one zero, their energies agreed within 0.13 meV per atom in nine of ten, but about one magnetic run in fifty ended in another state."}, "notes": ["A learned potential took the relaxation's first steps, and DFT finished it. No distortion of lower symmetry was looked for, except any that an order of spins or orbitals brings, so the crystal may be unstable against one.", "The values with spin–orbit coupling rest on a further run, with no atom moved. All the others leave it out.", "The hull is built from a list of measured and predicted phases of these elements, in the same method. Most of those were relaxed by a learned potential and then loosely by DFT, which in a few left the potential's cell as it was.", "In our tests the cohesive energies of 22 transition metals missed by 0.4 eV per atom on average, and a compound carries its elements' errors in proportion.", "A label such as O1 counts that element's sites, in the structure's order.", "The formation energy is relative to fcc Sr (ferromagnetic in r²SCAN, unlike the real metal; the moments lower that metal by about 8 meV per Sr atom), hcp Y (ferromagnetic in r²SCAN, unlike the real metal; the moments lower that metal by about 40 meV per Y atom), fcc Pt and O₂ molecules.", "Our list of phases has no other structure of this formula, so none was compared.", "In our tests on compounds of Rh, Ir, Pd, Pt or Au with oxygen or a halogen, the gap in r²SCAN was typically 30 to 50% narrower than HSE06's, which may itself be too wide.", "With spin–orbit coupling a gap in r²SCAN is usually too narrow, so it needn't be nearer the real one than the gap without."], "values": {"formation_energy_eV_per_atom": -2.934, "energy_above_hull_meV_per_atom": 52, "cohesive_energy_eV_per_atom": 6.26, "band_gap_eV": 3.2, "gap_is_direct": false, "least_direct_gap_eV": 3.26, "density_g_per_cm3": 7.34, "volume_Å3_per_atom": 13.58, "magnetic_order": "none", "formation_energy_with_spin_orbit_eV_per_atom": -2.931, "band_gap_with_spin_orbit_eV": 3.07, "least_direct_gap_with_spin_orbit_eV": 3.16, "dimensions_of_bonding": 3, "is_polar": false, "nearest_neighbours_Å": {"Pt–O": 1.99, "Y–O": 2.2, "Sr–O": 2.91}, "neighbours": {"Sr": "10 O (8 at 2.91 and 2 at 2.92 Å)", "Y": "8 O (2 at 2.20, 2 at 2.39 and 4 at 2.50 Å)", "Pt": "4 O at 1.99 Å [PtO₄ square, angles 82 to 98°]", "O1": "4 Y at 2.39 Å and 2 Sr at 2.92 Å", "O2": "1 Pt at 1.99 Å, 3 Y (1 at 2.20 and 2 at 2.50 Å) and 2 Sr at 2.91 Å"}, "shortest_distances_of_other_pairs_Å": {"Y–Y": 3.18, "Sr–Pt": 3.24, "Y–Pt": 3.32, "Sr–Y": 3.77}, "lowest_mixture_of_other_formulas": [{"formula": "Y2O3", "space_group": "Ia-3", "share_of_atoms": 0.556, "formation_energy_eV_per_atom": -3.871, "structure_is_from": "the Materials Project"}, {"formula": "Sr3Pt2O6", "space_group": "C2/c", "share_of_atoms": 0.407, "formation_energy_eV_per_atom": -2.05, "structure_is_by_analogy": true}, {"formula": "Pt", "share_of_atoms": 0.037}], "energy_above_that_mixture_meV_per_atom": 52}, "structure": {"cell": {"a": 6.474, "c": 5.832}, "sites": [["Sr", "2a", 0, 0, 0], ["Y", "4h", 0.1736, 0.6736, 0.5], ["Pt", "2d", 0, 0.5, 0], ["O", "2b", 0, 0, 0.5], ["O", "8k", 0.357, 0.857, 0.2576]], "relaxed_in": "r²SCAN", "before_relaxation": {"source": "a calculated one from the Alexandria database", "space_group": "P4/mbm", "cell": {"a": 6.542, "c": 5.896}, "sites": [["Sr", "2a", 0, 0, 0], ["Y", "4h", 0.174, 0.674, 0.5], ["Pt", "2d", 0, 0.5, 0], ["O", "2b", 0, 0, 0.5], ["O", "8k", 0.3577, 0.8577, 0.2584]]}}, "notes_on_the_results": {"notes": ["Through its 10 O, Sr shares faces with 8 Y, edges with 4 Sr and 4 Pt, and corners with 2 Sr and 8 Y. Through its 8 O, Y shares faces with 4 Sr and 5 Y, edges with 2 Pt, and corners with 4 Sr, 2 Y and 2 Pt. Through its 4 O, Pt shares edges with 4 Sr and 4 Y, and corners with 4 Y.", "No moments survive from a start with parallel spins.", "The band gap is indirect, from Z to a point near k = (0.25, 0.25, 0.5). The least direct gap lies at a point near k = (0.23, 0.23, 0.5). Here k is in the reciprocal axes of the conventional cell."]}, "run_times": {"relaxation_and_ground_state": ["The learned potential PET-MAD, first guess at the structure, which DFT may not use (18 atoms): 10 s on 4 vCPUs (AMD EPYC).", "r²SCAN single point, 3 runs (18 atoms): from 8 s (36 k-points) to 18 s (36 k-points, spin-polarised) on 4 vCPUs (AMD EPYC), summing to 43 s.", "r²SCAN relaxation (18 atoms, 36 k-points, 5 steps): 14 s on 4 vCPUs (AMD EPYC).", "r²SCAN single point with band energies (18 atoms, 36 k-points, bands at 55 k-points): 6 s on 16 vCPUs (AMD EPYC).", "r²SCAN single point with band energies, 2 runs (18 atoms, 36 k-points): 10 s (bands at 7 k-points) and 15 s (bands at 22 k-points) on 4 vCPUs (AMD EPYC).", "r²SCAN+SOC single point with band energies, 2 runs (18 atoms, 36 k-points): 12 s (bands at 11 k-points) and 15 s (with a search for the band edges over many further k-points) on 16 vCPUs (AMD EPYC).", "Together these used 15 vCPU-minutes."]}}